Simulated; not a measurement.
{"formula": "Ba2Pt4Ga3Bi", "space_group": "P-4m2", "property": "Bader charges", "method": {"name": "r²SCAN, with Bader's analysis of the density", "program": "our DFT code", "known_error": "In our tests on over 100 crystals, our DFT code's and VASP's mean charges of an element differed by 0.01 e in the median, and by about 0.3 e at most, in perchlorates, where our DFT code's match a calculation with all the electrons."}, "notes": ["Sites are numbered by element in the order of the structure's list, and are given only where an element's atoms differ by 0.05 e or more.", "A Bader charge is not an oxidation state: in a salt it's usually smaller, and in an alloy it also counts how the atoms share the space.", "Our own script averages the atoms' charges, and gives any maximum of the density on a bond between two like atoms of a non-metal or metalloid to those atoms.", "Electrons between the atoms, as in an electride, count as an atom's unless the density has a maximum there.", "The values leave out spin–orbit coupling."], "structure": {"cell": {"a": 4.623, "c": 10.416}, "sites": [["Ba", "2g", 0, 0.5, 0.2383], ["Pt", "1a", 0, 0, 0], ["Pt", "1b", 0.5, 0.5, 0], ["Pt", "2g", 0, 0.5, 0.6426], ["Ga", "1c", 0.5, 0.5, 0.5], ["Ga", "2g", 0, 0.5, 0.8879], ["Bi", "1d", 0, 0, 0.5]], "relaxed_in": "r²SCAN", "starting_structure": "a calculated one from the Alexandria database"}, "values": {"mean_charges_e": {"Ba": 1.32, "Pt": -1.09, "Ga": 0.48, "Bi": 0.31}, "charges_of_unlike_sites_e": {"Pt1": -0.96, "Pt2": -0.96, "Pt3": -1.22, "Ga1": 0.36, "Ga2": 0.53}, "mean_basin_volumes_Å3": {"Ba": 24.3, "Pt": 25.9, "Ga": 15.6, "Bi": 23.8}}, "ground_state": {"method": "r²SCAN", "program": "our DFT code", "energy_above_hull_meV_per_atom": 89, "magnetic_order": "none"}, "run_times": {"this_property": ["Our DFT code, r²SCAN single point with Bader charges (10 atoms, 384 k-points): 38 s on 4 vCPUs (AMD EPYC)."]}}